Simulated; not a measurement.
{"formula": "CdS", "space_group": "P6_3mc", "property": "spin–orbit splittings at the band edges", "method": {"name": "r²SCAN with spin–orbit coupling", "program": "dft", "known_error": "In our tests on 11 semiconductors with no atom heavier than tellurium, r²SCAN's split-off energies were typically 5% under the measured ones (in Carrier and Wei, arXiv:cond-mat/0403409), while its gaps are usually too narrow, and its spin splittings have had only one test against measurement (Sakano et al., arXiv:1205.3005)."}, "notes": ["The bands, and so the gap, were made self-consistent with spin–orbit coupling, with no atom moved.", "The remaining notes are on the crystal's structure and ground state.", "The gap in r²SCAN+rVV10 is typically 20 to 30% too narrow, by our tests."], "values": {"r²SCAN_gap_without_the_coupling_eV": 1.67, "r²SCAN_gap_with_the_coupling_eV": 1.66, "valence_top_at": "Γ", "conduction_bottom_at": "Γ", "valence_spin_splitting_meV": 0, "valence_spin_splitting_coefficient_α_eV_Å": "under 0.05", "conduction_spin_splitting_meV": 0, "conduction_spin_splitting_coefficient_α_eV_Å": "under 0.05"}, "measured": ["The measured band gap is 2.58 eV, at 1.3 K, taken here to be of the form with space group P6_3mc (quoted by Meyer, thesis, 2003).", "A measured gap includes the effects of vibrations and of spin–orbit coupling, which usually narrow it, and an optical one is lower again by the exciton's binding. Where the gap is indirect, a value that isn't said to be direct or indirect may be the lowest direct gap.", "Measured: band gap 2.4 eV (greenockite).", "Measured: band gap 2.42 eV.", "Measured: band gap 2.42 eV (hexagonal)."], "structure": {"cell": {"a": 4.146, "c": 6.731}, "sites": [["Cd", "2b", "1/3", "2/3", 0], ["S", "2b", "1/3", "2/3", 0.3773]], "relaxed_in": "r²SCAN+rVV10", "starting_structure": "a measured one from the Crystallography Open Database"}, "ground_state": {"method": "r²SCAN+rVV10", "program": "dft", "energy_above_hull_meV_per_atom": 0, "magnetic_order": "none"}, "notes_on_the_results": {"notes": ["Without the coupling, the valence edge at Γ has three levels within 38 meV. With it, the second pair of levels there lies 13 meV lower than the first, and the third 63 meV lower. The closest fit to one threefold level has a split-off energy of 43 meV. That doesn't count as a value, since unrelated levels can fit so small an energy by chance.", "Without the coupling, the conduction edge isn't a threefold level that lies clear of the other bands, so it gets no split-off energy.", "Spins at the valence edge: the band's two branches lie within 1 meV of each other. Near Γ they have no splitting that is linear in k, or one with a coefficient under 0.05 eV Å.", "Spins at the conduction edge: the band's two branches lie within 1 meV of each other. Near Γ they have no splitting that is linear in k, or one with a coefficient under 0.05 eV Å."]}, "run_times": {"this_property": ["r²SCAN single point, 2 runs (4 atoms): 2 s (144 k-points) and 5 s (486 k-points) on 4 vCPUs (Intel Xeon).", "r²SCAN single point with band energies, 2 runs (4 atoms, 144 k-points): 3 s (bands at 3 k-points) and 7 s (bands at 64 k-points) on 4 vCPUs (Intel Xeon).", "r²SCAN+SOC single point with band energies (4 atoms, 144 k-points, with a search for the band edges): 12 s on 16 vCPUs (Intel Xeon).", "Together these used 4.3 vCPU-minutes."]}}